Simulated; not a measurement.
{"formula": "Bi4Se3", "space_group": "R-3m", "property": "dilute substitutional solute", "of": {"solute": "Al"}, "method": {"name": "r²SCAN+rVV10 supercell, relaxed in a fixed cell and corrected for its strain", "program": "dft", "known_error": "In pure non-magnetic metals, plain r²SCAN missed 22 measured heats of solution by 0.13 eV on average and up to 0.5, 32 changes of volume by 0.6 Å³ and up to 3.8, with transition metals' the worst, and 18 bindings with a vacancy by 0.07 eV and up to 0.2, and all three heats at saturation were 0.3 to 0.7 eV too high; no compound was checked."}, "notes": ["One atom of Al took the place of one of Bi or Se in a supercell of 49 atoms that repeats every 11.3 Å, and the atoms were relaxed in the fixed cell. Each of four unlike sites was calculated.", "An element's sites are numbered in the order in which the structure lists them.", "The values leave out spin–orbit coupling."], "caution": "Some of these results are doubtful; see the notes after them.", "structure": {"cell": {"a": 4.269, "c": 40.779}, "sites": [["Bi", "6c", 0, 0, 0.1456], ["Bi", "6c", 0, 0, 0.2879], ["Se", "3a", 0, 0, 0], ["Se", "6c", 0, 0, 0.4156]], "relaxed_in": "r²SCAN+rVV10", "starting_structure": "a measured one from the Crystallography Open Database"}, "values": {"replaces": "Bi", "site": ["Bi", "6c", 0, 0, 0.2879], "heat_of_solution_from_its_element_eV": -0.55, "chemical_potential_of_the_replaced_atom_for_that_heat_from_its_element_eV": 0.0, "heat_of_solution_at_saturation_eV": 0.97, "change_of_volume_Å3_per_solute_atom": -13.2}, "ground_state": {"method": "r²SCAN+rVV10", "program": "dft", "energy_above_hull_meV_per_atom": 5, "magnetic_order": "none"}, "notes_on_the_results": {"notes": ["Its heat of solution on Bi2 is −0.55 eV, counted from fcc Al (space group Fm-3m), so dissolving it gives off heat. That is for the growth of the host that favours the solute most, with a chemical potential, counted from the element at 0 K, of 0.00 eV for Bi, in equilibrium with elemental Bi. The heat would be 1.08 eV on Se2, 1.15 eV on Bi1 and 1.72 eV on Se1, in the growth that favours each. At saturation the heat on Bi2 is 0.97 eV, with chemical potentials, counted from the elements at 0 K, of −1.53 eV for Al and 0.00 eV for Bi, in equilibrium with elemental Bi, solid Bi₂Se₃ from the Materials Project and solid BiAl₂Se₄ from the Materials Project. The higher the heat at saturation, the less dissolves.", "With the Al on Bi2, relaxing moves the nearest atoms: 6 Se by 0.32 Å inwards on average. The Al ends 0.17 Å off the site, and as nearest neighbours has 6 Se at 2.61 to 2.71 Å. By the cell's stress and the host's bulk modulus, each atom of Al would shrink the crystal by 13.2 Å³, or 43% of a mean atom's volume. For the fixed cell's strain, 0.01 eV has been taken off its energy there. This state has no moments, and no run started with one on the solute.", "On Se2 the Al would change the volume by −9.3 Å³, and has 6 Bi at 2.87 to 3.22 Å. On Bi1 it would change the volume by −2.5 Å³, ends 0.64 Å off the site, and has 3 Bi at 2.72 Å.", "With the Al on Se1, a check fails. It seems to shift the Fermi level of so small a supercell, which can make its energy far too high. That bears only on a much dearer site's figure.", "No site between the atoms was calculated. Each cell was relaxed again after the Al had been pushed 0.3 Å off its place, so that no symmetry could hold it. That gained no more than 0.02 eV. A lower form may still have been missed. Zero-point motion and the entropy of vibrations are left out.", "Only the neutral solute was calculated. The host's bands only touch or overlap slightly, so the real crystal may have a gap, and a charged solute may then cost less.", "The remaining notes are on the crystal's structure and ground state.", "The ground state's bands, in r²SCAN+rVV10, touch or overlap only slightly, and that functional can close a real gap."]}, "run_times": {"this_property": ["Choice of a supercell: 3 s on 16 vCPUs (AMD EPYC).", "r²SCAN+rVV10 single point (7 atoms, 700 k-points): 36 s on 16 vCPUs (AMD EPYC).", "r²SCAN+rVV10 single point, 6 runs: from 33 s (7 atoms, 700 k-points) to 3.2 min (49 atoms, 100 k-points) on 16 vCPUs, summing to 13 min.", "r²SCAN+rVV10 relaxation in a fixed cell, 12 runs (49 atoms, 18 k-points): from 51 s (5 steps) to 2.9 min (8 steps) on 16 vCPUs, summing to 22 min.", "Together these used 9.5 vCPU-hours.", "Its runs, timed or not, include those on the perfect crystal, but not any shared ones behind its elements' energies and its competing phases."]}}